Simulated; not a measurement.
{"formula": "AlWO4", "space_group": "C2/m", "property": "core-level binding energy in X-ray photoemission", "of": {"line": "Al 2p3/2"}, "method": {"name": "HSE06 without the valence electrons' spin–orbit coupling, with a core electron taken out of one atom in a supercell of 72 atoms, and the valence electrons relaxed (ΔSCF)", "program": "dft", "known_error": "In our tests without moments, this calculation in HSE06 missed 25 measured lines of B to Ti by 0.45 eV on average, mostly on the low side."}, "notes": ["The hole leaves the supercell charged. The DFT code adds 0.44 eV for its periodic images, with the electrons' permittivity of 4.1 to 6.8 that it gives in r²SCAN.", "Counted from the valence band's top, an energy tells as much of that top as of the atom's charge, and a spectrum that is counted from the Fermi level would lie higher.", "The energies are the calculation's own, with no measured line to set their scale. In the supercell, the DFT code's search for a lower state of the electrons was off. Satellites, vibrations and surfaces are left out.", "The remaining notes are on the crystal's structure and ground state.", "In our tests on oxides, the gap in r²SCAN with a U missed measured ones by 0.5 eV on average, and was about as often too wide as too narrow."], "caution": "The crystal's structure or ground state is in some doubt; see the notes after the results.", "structure": {"cell": {"a": 9.114, "b": 5.726, "c": 4.563, "beta": 92.34}, "sites": [["Al", "4i", 0.2393, 0, 0.5107], ["W", "4g", 0, 0.272, 0], ["O", "4i", 0.0972, 0, 0.8008], ["O", "4i", 0.3849, 0, 0.2219], ["O", "8j", 0.1506, 0.2544, 0.3028]], "relaxed_in": "r²SCAN+U (U = 3 eV on W)", "starting_structure": "a measured one from the Crystallography Open Database"}, "values": {"binding_energy_from_the_valence_band_top_eV": 72.28, "counted_from": "the valence band's top"}, "ground_state": {"method": "r²SCAN+U", "program": "dft", "energy_above_hull_meV_per_atom": 0, "magnetic_order": "none"}, "notes_on_the_results": {"notes": ["The same calculation in plain r²SCAN gives 74.46 eV. Part of that difference is the core's own, and alike in all of the element's crystals.", "The remaining notes are on the crystal's structure and ground state.", "One compound that might be among its lowest competing phases, W₈O₂₁ (from the Materials Project, space group Pbam, with 116 atoms in its primitive cell), went uncalculated, so the energy above the hull may be too low."]}, "run_times": {"this_property": ["HSE06 single point (12 atoms, 36 k-points): 6 s on 16 vCPUs (AMD EPYC).", "r²SCAN DFPT permittivity and Born charges with their ground state (12 atoms, 160 k-points, further k-points of its own for the field's response): 14 s on 16 vCPUs (AMD EPYC).", "pydefect, image-charge correction: 2 s on 4 vCPUs (Intel Xeon).", "HSE06 ΔSCF core-level binding energy from a ground state and a spin-polarised core-hole run (72 atoms, 6 k-points): 15 min on 16 vCPUs (AMD EPYC).", "r²SCAN+U single point (12 atoms, 36 k-points): 6 s on 4 vCPUs (AMD EPYC).", "r²SCAN single point (12 atoms, 36 k-points): 5 s on 4 vCPUs (AMD EPYC).", "r²SCAN ΔSCF core-level binding energy from a ground state and a spin-polarised core-hole run (72 atoms, 6 k-points): 40 s on 16 vCPUs (AMD EPYC).", "Together these used 4.3 vCPU-hours."]}}